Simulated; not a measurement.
{"what": "One Ar atom of 50 eV hits Mo(110), with half a layer of O in threefold hollows (2×1), at 55° from the normal, as an ion from a plasma would", "aimed_at": "point 1 of an evenly scattered sequence, travelling at 198° from the x axis", "series": "Other records change one of the energy, the projectile, the angle, the aim and the surface.", "method": "Born–Oppenheimer dynamics on r²SCAN forces from plane-wave PAW DFT in VASP, at a cutoff of 400 eV, with the PAW files Mo_sv_GW, O_GW_new and Ar_GW, the Γ point, Gaussian smearing of 0.2 eV and no dipole correction. Our script moved the atoms by velocity Verlet, with a varying time step. The slab was relaxed in r²SCAN, to forces of 0.03 eV/Å, and starts at rest, with no thermal or zero-point motion. The Ar arrives as a neutral atom with 50 eV far from the surface, and stands for an ion that has been neutralised on its way in. The atoms at the slab's back are on weak springs, with friction and a mass of at least 16 daltons, so that they take up the shock as a deep solid would. Atoms over 5.4 Å to the side of the first contact have a weaker friction, which takes up what would have spread sideways, unless the projectile has touched them or they're off their sites. Spin-polarised states are tried as atoms come loose, but only for H and for those with two or more unpaired electrons when free, and not always for fast ones, which can be taken out from 1 Å beyond a bond's length. If a trial's state is lower, and the atom or group that gains the moment is loose, that gets the difference back as motion, having been pulled back by too high a state. Otherwise the difference is lost. Whatever comes clear of the slab is taken out of the cell, and its energy is corrected for the rest of its way by calculating it and the slab apart. The run ends 60 fs after the last atom had 1 eV or was on its way out, or at a limit of time or steps. It goes on for up to 510 fs after the hardest collision while a halogen, or a projectile heavier than He, is driven in and most of the energy is potential, since it may then rebound. If a bond has changed, an atom other than H is over 2 Å from its place, or the slab has gained or lost an atom, it's then relaxed with its back held, which is a sudden quench.", "surface": "The slab was cut from the bulk crystal, with 4 atomic layers. The lowest 2 are held at the bulk's places. The pattern of O is borrowed from W(110). For this impact it was repeated sideways, to 1.62 times the area and thickened by 2.2 Å of its crystal. The cell is Mo₁₃₀O₁₃, over 182 Å², and 10.0 Å thick. Here only 26 atoms count as its back, and the rest are free.", "known_errors": "This is one trajectory, and no yield or mean. The first collision changes smoothly with the aim and the energy, but what leaves and what damage stays can change wholly with a shift of a few tenths of an Å, as a real surface's vibrations would bring. The surface is undamaged, where one under a plasma is soon disordered. The electrons stay in their ground state, so an ion's neutralisation energy and any heating of the electrons are left out. Along the part of its path that lies no more than 1 Å outside the slab, Lindhard and Scharff's formula puts the projectile's loss to them at 4.5 eV (9% of its energy), which is only a rough guide for so slow an atom. The usual cells' sizes and frictions were tested with the learned potential NEP89 and a ZBL repulsion, on 780 impacts of Ar at 25 to 75 eV on 13 surfaces, against cells of about 800 to 1,500 atoms, which for the amorphous ones were wider but no deeper. The projectile's fate was the same in 97%, and the energy that it kept differed by a mean 0.4% of the impact's. Where either cell lost an atom off its top, both lost as many in about 70%. The counts of broken bonds differed by 28% of their mean. This sort of impact hasn't been checked against measurements.", "depths": "Depths count down from the host's top, which is the highest atom of its own elements in the slab at rest, outside any loose molecule, and are negative above that. Bonds are judged by distance.", "first_atoms_near_the_line_of_flight_in_r²SCAN": [{"atom": "O", "depth_Å": -1.12, "off_the_line_by_Å": 1.23, "bonded_to": "3 Mo", "its_shortest_bond_Å": 2.03, "Bader_charge_e": -1.08}, {"atom": "Mo", "depth_Å": 0.0, "off_the_line_by_Å": 1.59, "bonded_to": "10 Mo and 2 O", "its_shortest_bond_Å": 2.04, "Bader_charge_e": 0.61}, {"atom": "O", "depth_Å": -1.12, "off_the_line_by_Å": 1.49, "bonded_to": "3 Mo", "its_shortest_bond_Å": 2.03, "Bader_charge_e": -1.08}, {"atom": "Mo", "depth_Å": 0.08, "off_the_line_by_Å": 1.14, "bonded_to": "10 Mo and 1 O", "its_shortest_bond_Å": 2.03, "Bader_charge_e": 0.36}], "outcome_in_r²SCAN": "The Ar is reflected, and keeps 25.85 eV (51.7% of its energy). Nothing else leaves within 439 fs. Once relaxed, atoms of the slab that have moved by over 1 Å: 3 O (the deepest began 1.1 Å above the host's top). The furthest move is 3.04 Å. Bonds between its remaining atoms that are broken: 4 Mo–O. New ones: 4 Mo–O (1.99 to 2.07 Å).", "the_trajectory_in_r²SCAN": {"fs": 439, "steps": 231, "the_projectile's_greatest_depth_Å": -1.5, "its_closest_approaches_Å": {"Mo": 1.8, "O": 1.63}, "what_came_clear": [{"what": "Ar", "through": "the top", "clear_after_fs": 106, "kinetic_energy_far_away_eV": 25.85, "degrees_from_the_normal": 54, "turned_by_degrees": 71, "cost_of_the_rest_of_its_way_when_taken_out_eV": 0.02}], "greatest_kinetic_energy_of_one_of_the_slab's_atoms_eV": {"Mo": {"in_the_trajectory": 2.12, "from_a_head-on_collision_of_two_free_atoms": 41.51}, "O": {"in_the_trajectory": 6.02, "from_a_head-on_collision_of_two_free_atoms": 40.84}}, "where_the_energy_is_at_the_end_eV": {"the_motion_of_all_that_left": 25.85, "the_motion_of_all_that_stayed": 5.36, "potential_energy": 6.54, "taken_up_by_friction": 12.22, "lost_by_the_total's_error": 0.03}, "some_steps": {"columns": ["fs", "the projectile's depth, Å", "its kinetic energy, eV", "its nearest atom, Å", "the slab's kinetic energy, eV", "the potential energy, eV"], "rows": [[0.8, -4.43, 50.02, "O 3.36", 0.0, -0.02], [5.0, -4.06, 49.98, "O 3.13", 0.0, -0.01], [9.2, -3.69, 49.98, "O 3.03", 0.0, -0.01], [13.4, -3.31, 49.97, "O 3.06", 0.0, 0.0], [17.6, -2.94, 49.9, "O 3.24", 0.0, 0.07], [21.8, -2.57, 49.5, "O 2.71", 0.0, 0.46], [26.0, -2.21, 47.33, "O 2.16", 0.04, 2.57], [30.2, -1.87, 38.78, "O 1.75", 0.75, 10.43], [32.9, -1.71, 31.43, "O 1.64", 2.71, 15.86], [47.2, -1.52, 26.0, "Mo 2.05", 12.78, 11.16], [64.5, -1.98, 26.86, "O 2.45", 11.86, 11.15], [81.9, -2.84, 25.12, "O 2.22", 9.39, 14.94], [105.2, -4.34, 25.87, "O 3.82", 10.0, 12.9], [146.4, null, null, null, 8.47, 12.9], [435.8, null, null, null, 5.37, 6.6]]}}, "the_hardest_collision": {"about": "The step with the greatest force on the projectile, before anything had left. Its potential energy counts from the slab at rest and the projectile far away, and is a single point in each method on r²SCAN's structures. ", "fs": 32.9, "depth_Å": -1.71, "nearest_atom": "O", "distance_Å": 1.64, "r²SCAN_force_eV_per_Å": 32.3, "the_projectile's_kinetic_energy_eV": 31.43, "potential_energy_eV": {"r²SCAN": 15.86, "r²SCAN+rVV10": 15.64, "PBEsol": 14.64, "RPBE": 16.3}, "the_methods'_spread": "1.66 eV, which is 3% of the impact's energy"}, "afterwards": {"about": "The slab was relaxed in r²SCAN to forces of 0.07 eV/Å, which can leave a few tenths of an eV of strain. The lasting energy is that of this slab, and of each atom or group that was taken out, relaxed and at rest, over the untouched slab's and the free projectile's. The other methods' are single points on r²SCAN's structures. One k-point couples the damage to its periodic images, so each method's value includes +0.21 eV, by which a shifted 2×2 mesh changes r²SCAN's on the same structures. Each atom's places are those of its periodic image that began nearest the first contact, which needn't be the one that was pushed.", "lasting_energy_eV (negative is downhill)": {"r²SCAN": 0.88, "r²SCAN+rVV10": 0.89, "PBEsol": 0.74, "RPBE": 0.82}, "methods_on_its_sign": "they agree", "starting_places_with_no_like_atom_within_1_Å": "3 O", "the_furthest_moves_of_over_1_Å": ["O from -3.10 0.56 1.12 to -4.80 -1.95 1.13", "O from -1.28 -4.57 1.12 to 0.49 -3.79 1.19", "O from -2.19 -2.00 1.12 to -2.25 -3.87 1.13"]}, "starting_structure": {"about": "36 atoms at and beneath the first contact, relaxed in r²SCAN. All places are in Cartesian Å, with x and y from the aim, and z from the host's top. The line of flight crosses x = y = 0 at z = 3.11.", "cell": [[-9.076, 10.268, 0.0], [-6.353, -12.835, 0.0], [0.0, 0.0, 24.0]], "atoms": ["O -2.19 -2.00 1.12", "O -3.10 0.56 1.12", "O 2.35 0.57 1.12", "O 1.44 3.13 1.12", "O 3.25 -2.00 1.12", "O -1.28 -4.57 1.12", "O -4.01 3.13 1.12", "Mo -1.66 -0.38 0.00", "Mo -0.75 -2.95 0.00", "Mo -2.56 2.19 0.00", "Mo 2.88 2.19 0.00", "Mo 3.79 -0.38 0.00", "Mo 0.16 -5.51 0.00", "Mo 1.97 4.75 0.00", "Mo 0.93 -0.27 -0.08", "Mo 0.03 2.29 -0.08", "Mo 1.84 -2.84 -0.08", "Mo -4.51 -0.27 -0.08", "Mo -3.60 -2.84 -0.08", "Mo -0.88 4.86 -0.08", "Mo -5.42 2.29 -0.08", "Mo -2.60 -1.62 -2.22", "Mo 1.94 0.95 -2.22", "Mo -3.51 0.95 -2.22", "Mo 2.85 -1.62 -2.22", "Mo 1.03 3.51 -2.22", "Mo -1.69 -4.19 -2.22", "Mo -0.80 0.96 -2.27", "Mo 0.11 -1.61 -2.27", "Mo -1.71 3.52 -2.27", "Mo 1.02 -4.18 -2.27", "Mo 1.04 -0.36 -4.49", "Mo 0.13 2.21 -4.49", "Mo -1.69 -0.34 -4.49", "Mo -0.78 -2.90 -4.49", "Mo -2.60 2.23 -4.49"]}, "run_times": ["r²SCAN relaxation in VASP (143 atoms): 10,318 s on 32 vCPUs (AMD EPYC).", "single points of a free atom or molecule in VASP, in several spin states (r²SCAN) (1 atoms): 32 s on 16 vCPUs (AMD EPYC).", "a leg of a r²SCAN trajectory in VASP, 7 runs (144 atoms): 11,469 to 12,510 s each on 32 vCPUs (AMD EPYC, Intel Xeon).", "r²SCAN relaxation in VASP, after an impact (143 atoms): 8,208 s on 32 vCPUs (Intel Xeon).", "single points in VASP (r²SCAN, r²SCAN+rVV10, PBEsol, RPBE), 3 runs (143 to 144 atoms): 1,731 to 2,687 s each on 32 vCPUs (AMD EPYC, Intel Xeon).", "single points of a free atom or molecule in VASP, in several spin states (r²SCAN, r²SCAN+rVV10, PBEsol, RPBE) (1 atoms): 54 s on 16 vCPUs (AMD EPYC).", "single point in VASP (r²SCAN), 2 runs (143 atoms): 4,682 to 5,038 s each on 32 vCPUs (AMD EPYC).", "r²SCAN single point in VASP, with Bader's charges by critic2 (143 atoms): 1,373 s on 32 vCPUs (Intel Xeon)."]}